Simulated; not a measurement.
{"formula": "TiPd4Sn", "space_group": "C2/m", "property": "band gap", "method": {"name": "HSE06, without phonons or spin–orbit coupling", "program": "dft", "known_error": "In our tests HSE06 closed several narrow gaps, of up to 0.3 eV, and an optical one of 0.75 eV. A zero can also be false where the real crystal has a lower symmetry."}, "values": {"band_gap_eV": 0.0, "band_gap_with_spin_orbit_eV": null}, "structure": {"cell": {"a": 4.763, "b": 8.614, "c": 4.756, "beta": 104.75}, "sites": [["Ti", "2a", 0, 0, 0], ["Pd", "4g", 0, 0.3354, 0], ["Pd", "4h", 0, 0.1613, 0.5], ["Sn", "2d", 0, 0.5, 0.5]], "relaxed_in": "r²SCAN", "starting_structure": "a calculated one from the Alexandria database"}, "ground_state": {"method": "r²SCAN", "program": "dft", "energy_above_hull_meV_per_atom": 41, "band_gap_eV": 0.0, "band_gap_with_spin_orbit_eV": 0.0, "magnetic_order": "none"}, "notes_on_the_results": {"notes": ["HSE06 with spin–orbit coupling wasn't run, since so plain a metal would have no gap with it either."]}, "run_times": {"this_property": ["HSE06 single point with band energies (6 atoms, 192 k-points, bands at 9 k-points): 17 s on 16 vCPUs (AMD EPYC)."]}}